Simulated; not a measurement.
{"formula": "LuNiSn4", "space_group": "Cmmm", "property": "surface energy and work function", "of": {"face": "(0 0 1)", "terminations": ["Ni2Sn5, with Lu2Sn3 at 2.20 Å beneath it as cut", "Lu2Sn3, with Ni2Sn5 at 2.20 Å beneath it as cut"]}, "method": {"name": "r²SCAN on a slab", "program": "dft", "known_error": "In our r²SCAN tests, work functions were 0.2 eV too low on average and up to 0.7 (37 faces of 16 crystals), and five elements' mean surface energies within 21% of measurement; compounds' are untested."}, "notes": ["The slab has no spin, so any moment that Ni would take up at the face is left out.", "The surface stress is rough: in our test on one face of a metal, it went from 0.8 to 1.9 N/m with the mesh and the thickness.", "The cut breaks 13.0 Lu–Sn (3.16 to 3.42 Å), 9.7 Sn–Sn (3.10 Å) and 6.5 Ni–Sn (2.65 to 2.73 Å) bonds per nm², for the two new faces together.", "The slab's two sides differ, so its energy and stress are their means, and any pair of numbers is in the order of the terminations.", "The slab is bare and stoichiometric. A learned potential (PET-OMat) chose its cut and starting positions, from which r²SCAN relaxed it, with its middle held. A reconstruction may have been missed, and no other thickness was tried.", "The values leave out spin–orbit coupling.", "The remaining notes are on the crystal's structure and ground state.", "r²SCAN puts grey tin, the reference for Sn, about 0.1 eV per atom too far below white tin, the metal (against the real difference in Mehl et al., arXiv:2010.07168). So a metal's formation energy can be about 0.1 eV too high for each Sn atom, as our fit to measured intermetallics also finds, with a wide scatter. That changes its energy above the hull only where elemental Sn is a competing phase."], "structure": {"cell": {"a": 4.363, "b": 28.274, "c": 4.398}, "sites": [["Lu", "4i", 0, 0.3073, 0], ["Ni", "4j", 0, 0.0524, 0.5], ["Sn", "2a", 0, 0, 0], ["Sn", "2c", 0.5, 0, 0.5], ["Sn", "4i", 0, 0.1094, 0], ["Sn", "4j", 0, 0.2145, 0.5], ["Sn", "4j", 0, 0.3902, 0.5]], "relaxed_in": "r²SCAN", "starting_structure": "a calculated one from the Materials Project", "slab": {"atoms": 36, "thickness_A": 13.2, "surface_cell": {"a": 4.36, "b": 14.3, "gamma": 98.8}}}, "values": {"mean_surface_energy_J_per_m2": 0.84, "work_function_eV": [4.52, 3.85], "mean_tensile_surface_stress_averaged_over_directions_N_per_m": 1.6, "outer_atoms_move_out_from_slab_middle_A": [{"Ni": -0.17, "Sn": {"least": 0.01, "greatest": 0.33}}, {"Lu": -0.21, "Sn": {"least": -0.04, "greatest": 0.4}}]}, "ground_state": {"method": "r²SCAN", "program": "dft", "energy_above_hull_meV_per_atom": 68, "magnetic_order": "none"}, "run_times": {"this_property": ["The learned potential PET-OMat, first guess at the structure, which DFT may not use (12 atoms): 9 s on 4 vCPUs (Intel Xeon).", "The learned potential PET-OMat, screening and relaxations of candidate slabs, 3 runs (at most 112 atoms): from 33 s (1 face) to 7.4 min (16 faces) on 16 vCPUs (AMD EPYC), summing to 8.8 min.", "r²SCAN relaxation in a fixed cell, 5 runs (cell with vacuum): from 42 s (12 atoms, 81 k-points, 4 steps) to 13 min (72 atoms, 18 k-points, 6 steps) on 16 vCPUs (Intel Xeon), summing to 25 min.", "r²SCAN single point, 10 runs: from 27 s (12 atoms, 169 k-points, cell with vacuum) to 3.9 min (72 atoms, 26 k-points, cell with vacuum) on 16 vCPUs (Intel Xeon), summing to 16 min.", "Together these used 13 vCPU-hours.", "These runs were for 5 cuts of its faces together."]}}